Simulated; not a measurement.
{"formula": "Cu2InAlSe4", "space_group": "I-4", "property": "point defect", "of": {"defect": "F on Se's site"}, "method": {"name": "r²SCAN supercell at one k-point, searched from several starting structures in PBEsol, corrected for its size, and set against HSE06's band edges", "program": "VASP 6.6.1, with our DFT code for the band edges and the permittivity, and pydefect 0.10.1 for the correction"}, "notes": ["Charges from +1 to −1 were calculated, in a supercell of 48 atoms whose images lie 10.7 Å apart. There, at one mean-value k-point, away from Γ, VASP relaxed nine defect structures with PBEsol, and then, with r²SCAN, the best at each charge that the defect held. A relaxation stops, often at its first step in the second functional, once it is predicted to gain under 4 meV more in the first or 8 meV in the second, and that gain is counted. One that runs out of steps may have up to 50 meV left. The size correction (after Kumagai and Oba) uses a static permittivity of 10.8 to 11.3 by axis.", "F₂ is taken as no richer than at 1000 K and 1 bar, and all else is at 0 K.", "Only the nearest neighbours are listed, so longer bonds may be left out.", "The remaining notes are on the crystal's structure and ground state.", "r²SCAN puts Cu's and Ag's filled d levels too high, so such a compound's gap is typically 0.6 to 1.1 eV too narrow, and can close."], "caution": "Some of these results are doubtful; see the notes after them.", "structure": {"cell": {"a": 5.697, "c": 11.364}, "sites": [["Cu", "2a", 0, 0, 0], ["Cu", "2c", 0, 0.5, 0.25], ["In", "2b", 0, 0, 0.5], ["Al", "2d", 0, 0.5, 0.75], ["Se", "8g", 0.2337, 0.2368, 0.8681]], "relaxed_in": "r²SCAN", "starting_structure": "a calculated one from the Materials Project"}, "values": {"host_band_gap_eV": 1.47, "stable_charges": null, "transition_levels": [{"charges": "+1/0", "above_valence_band_eV": null, "below_conduction_band_eV": null}, {"charges": "0/-1", "above_valence_band_eV": null, "below_conduction_band_eV": null}], "formation_energy_with_fermi_level_at_valence_band_top_eV": {"+1": 1.11, "0": null, "-1": 3.15}, "formation_energy_with_fermi_level_in_mid_gap_eV": null, "growth_for_these_energies": {"favours_the_defect": "most", "chemical_potentials_from_elements_at_0_K_eV": {"F": -4.74, "Se": -0.87}, "in_equilibrium_with": ["elemental Cu", "solid CuAlSe₂ from the Materials Project", "solid CuInSe₂ from the Materials Project", "solid AlF₃ from the Materials Project", "solid InSe from the Materials Project"]}, "unpaired_electrons": {"+1": 0, "0": 1, "-1": 0}}, "ground_state": {"method": "r²SCAN", "program": "our DFT code", "energy_above_hull_meV_per_atom": 4, "magnetic_order": "none"}, "notes_on_the_results": {"notes": ["Aligned by the mean electrostatic potential, HSE06's valence-band top lies 0.64 eV below r²SCAN's, and its conduction-band bottom 0.12 eV above r²SCAN's, whose gap is 0.70 eV with the supercell's settings. Unless it is said below, a deep level stays put while those edges move, so its depth changes by that edge's shift.", "At a charge of +1, it has 1 Al at 1.75 Å and 1 In at 2.38 Å, where Se had 1 Al at 2.41 Å, 2 Cu at 2.43 Å and 1 In at 2.61 Å (of which 2 Cu are now 3.56 to 3.77 Å away), and lies 0.9 Å off the site. At a charge of −1, it has 1 Al at 1.69 Å and 1 In at 2.64 Å, where Se had 1 Al at 2.41 Å, 2 Cu at 2.43 Å and 1 In at 2.61 Å (of which 2 Cu are now 3.01 to 3.37 Å away), and lies 1.1 Å off the site, and one In atom has moved 1.2 Å towards the defect's site. At a charge of 0 the defect has the localised electron. 28% of its orbital is on one In, with 27% in all on three Se and 7% on one Cu, up to 4.3 Å away. The In's bond to F, of 2.38 Å, lengthens by 0.19 Å, and its 3 bonds to Se, of 2.58 to 2.61 Å, lengthen by between 0.11 and 0.16 Å. The In moves 0.34 Å relative to those neighbours.", "These energies put the crystal 4 meV per atom above its competing phases of other formulas, which is within the functional's error, so it is taken as level with them, which narrows the chemical potentials' range or fixes them.", "The following capture's numbers are only for information, and aren't settled, since the energy of one of its two charges isn't. At a charge of 0 the defect can capture a hole from the valence-band top, which frees 0.94 eV. The atoms then move, by 6.9 amu^½ Å in mass-weighted distance, and give 0.40 eV to phonons, so the emission peaks at 0.55 eV. Of that relaxation, 0.02 eV is the correction for the cell's size, mostly for the ions' polarisation beyond it. The motion and its forces are only those within the cell. By the forces that set off that motion, the phonons' mean energy is 15 meV, and so the Huang–Rhys factor is 26. That makes the band 0.18 eV wide at half its height in the cold, and 0.34 eV at 300 K. The two states' parabolas cross 0.19 eV up, which is the classical barrier to capture without light. Any error in HSE06's gap passes into these energies.", "At a charge of 0 the electron is loosely trapped. In our tests such ones came out up to 1.1 eV deeper than in HSE06, so that charge's energy and levels aren't settled. That charge may be the lowest in mid-gap, so the energy there isn't settled.", "These numbers aren't settled, and are only for information. The charges that came out stable are +1, 0 and −1. With the Fermi level at the valence-band top, the formation energy came out at 2.06 eV at a charge of 0. A localised carrier's energy is from an orbital of the distorted cell without it, and moves with its band edge from r²SCAN to HSE06. Counted from the valence-band top, the runs put the level (+1/0) at 0.94 eV and the level (0/−1) at 1.09 eV. In mid-gap the formation energy came out at 1.85 eV."], "on_the_method": {"known_error": "Twenty donors' levels were 0.15 eV from measured ones on average, but the seven deeper than 0.1 eV were 0.4 off and the worst 1.4; formation energies were 0.5 eV off for Schottky and Frenkel pairs, nearly all in halides, and a like calculation of neutral oxygen vacancies was 0.8 eV off."}}, "run_times": {"this_property": ["Our DFT code, r²SCAN single point (8 atoms, 4×4×4 k-mesh): 9 s on 4 vCPUs (Intel Xeon Platinum 8488C).", "Our DFT code, HSE06 single point (8 atoms, 75 k-points): 30 s on 16 vCPUs (Intel Xeon).", "Our DFT code, r²SCAN single point with band energies (8 atoms, 5×5×5 k-mesh, bands at 4 k-points): 11 s on 4 vCPUs (Intel Xeon 6975P-C).", "Our DFT code, r²SCAN DFPT Γ-point phonons, permittivity and Born charges with their ground state (8 atoms, 200 k-points, further k-points of its own for the field's response): 2.2 min on 16 vCPUs (AMD EPYC).", "pydefect, finite-size charge corrections, 11 runs: 2 s each on 4 vCPUs (AMD EPYC), summing to 22 s.", "Its runs, timed or not, include those on the perfect crystal, and any on an element, but not those behind its hull of competing phases."]}}